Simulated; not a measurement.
{"formula": "Ca6HfO8", "space_group": "Fm-3m", "property": "point defect", "of": {"defect": "F on O's site", "site": ["O", "24e", 0.2202, 0, 0]}, "method": {"name": "HSE06 supercell at one k-point, with the atoms held where r²SCAN left them after a search in PBEsol, and corrected for its size", "program": "VASP 6.6.1, with our DFT code for the band gap and the permittivities, and pydefect 0.10.1 for the correction", "known_error": "Twenty donors' levels were 0.13 eV from measured ones on average, but the eight deeper than 0.1 eV were 0.3 off and the worst 1.2."}, "notes": ["Only the nearest neighbours are listed, so longer bonds may be left out.", "The remaining notes are on the crystal's structure and ground state.", "The gap in r²SCAN is typically 20 to 30% too narrow, by our tests."], "caution": "Some of these results are doubtful; see the notes after them.", "structure": {"cell": {"a": 9.529}, "sites": [["Ca", "24d", 0, 0.25, 0.25], ["Hf", "4a", 0, 0, 0], ["O", "8c", 0.25, 0.25, 0.25], ["O", "24e", 0.2202, 0, 0]], "relaxed_in": "r²SCAN", "starting_structure": "a calculated one from the Materials Project"}, "values": {"host_band_gap_eV": 5.85, "stable_charges": [1, 0], "further_charges_may_be_stable": true, "transition_levels": [{"charges": "+1/0", "above_valence_band_eV": 5.77, "below_conduction_band_eV": 0.08, "kind": "shallow donor"}]}, "ground_state": {"method": "r²SCAN", "program": "our DFT code", "energy_above_hull_meV_per_atom": 12, "magnetic_order": "none"}, "notes_on_the_results": {"notes": ["Charges from +1 to −1 were calculated, in a supercell of 60 atoms whose images lie 9.5 Å apart. There, at one mean-value k-point, away from Γ, VASP relaxed eleven defect structures with PBEsol, and then, with r²SCAN, the best at each charge that the defect held. A relaxation stops, often at its first step in the second functional, once it is predicted to gain under 4 meV more in the first or 8 meV in the second, and that gain is counted. One that runs out of steps may have up to 50 meV left. The size correction (after Kumagai and Oba) uses a static permittivity of 12.4. Of two sites it is on the one that is lowest at a charge of +1, by 0.26 eV in PBEsol. Its other charges were started only there, and on another site its levels may differ.", "VASP then ran HSE06 on two of the defect's structures and on the perfect cell, with the atoms held. Those are the states that were stable in r²SCAN or might become so, and the hybrid hasn't tested any other charge. The valence-band top is the perfect cell's highest level, moved by r²SCAN's step from its k-point to the true top, and the gap of 5.8 eV is HSE06's by our DFT code. These values leave out spin–orbit coupling, which narrows the ground state's gap by 0.04 eV.", "As the Fermi level rises through the gap, the defect's charge goes from +1 to 0. (+1/0) is shallow: no deeper state of its electron was found, and a hydrogen-like model with a calculated band mass of 0.88 free-electron masses binds it by roughly 0.077 eV. No negative state was found to be stable in the gap (but no starting structure put a second electron into the first one's distortion).", "Counting from the valence-band top, the study from r²SCAN's energies, in the same gap, has (+1/0) at 5.65 eV. That study's energy at a charge of 0 isn't plain r²SCAN's, whose self-interaction tends to spread a carrier. The trapped electron's energy is taken from its orbital, as calculated in the same structure without that carrier. Not all of that study's levels are settled.", "At a charge of +1, it has 1 Hf at 2.31 Å and 4 Ca at 2.49 Å, where O had 1 Hf at 2.10 Å and 4 Ca at 2.40 Å.", "At a charge of −1 the extra electrons spread widely from each of the search's usual starting structures that settled in PBEsol, whose conduction band lies too low. So four distorted starting structures were relaxed again at a k-point where that band lies 0.55 eV higher. None gave a settled structure with those electrons localised in the gap. A DX centre isn't ruled out.", "A shallow level's depth isn't the hybrid's own, since the model takes its mass and permittivity from the study in r²SCAN. HSE06 often makes so wide a gap too narrow, by a few tenths of an eV or, in the widest, by over 2 eV, so levels may lie further from one edge or both than is given, and one just inside the true gap may be missed."]}, "run_times": {"this_property": ["Our DFT code, r²SCAN single point (15 atoms, 4×4×4 k-mesh): 7 s on 4 vCPUs (AMD EPYC).", "Our DFT code, HSE06 single point (15 atoms, 3×3×3 k-mesh): 24 s on 16 vCPUs (AMD EPYC).", "Our DFT code, r²SCAN single point with band energies (15 atoms, 5×5×5 k-mesh, bands at 4 k-points): 7 s on 4 vCPUs (AMD EPYC).", "Our DFT code, r²SCAN DFPT Γ-point phonons, permittivity and Born charges with their ground state (15 atoms, 4×4×4 k-mesh, further k-points of its own for the field's response): 23 s on 16 vCPUs (AMD EPYC).", "pydefect, finite-size charge corrections, 15 runs: 2 to 5 s each on 4 vCPUs (AMD EPYC), summing to 45 s.", "Its runs, timed or not, include those on the perfect crystal, and the semilocal search for the defect's structures."]}}